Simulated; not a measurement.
{"formula": "RbAlSi3O8", "space_group": "P-1", "property": "spin–orbit splittings at the band edges", "method": {"name": "r²SCAN with spin–orbit coupling", "program": "dft", "known_error": "In our tests on 11 semiconductors with no atom heavier than tellurium, r²SCAN's split-off energies were typically 5% under the measured ones (in Carrier and Wei, arXiv:cond-mat/0403409), while its gaps are usually too narrow, and its spin splittings have had only one test against measurement (Sakano et al., arXiv:1205.3005)."}, "notes": ["The bands, and so the gap, were made self-consistent with spin–orbit coupling, with no atom moved.", "The crystal has an inversion, which with time reversal keeps every level twofold, so no band's spins are split.", "Coordinates of k are in the reciprocal axes of the conventional cell.", "The remaining notes are on the crystal's structure and ground state.", "The gap in r²SCAN is typically 20 to 30% too narrow, by our tests."], "structure": {"cell": {"a": 7.274, "b": 7.732, "c": 7.993, "alpha": 111.41, "beta": 104.64, "gamma": 104.21}, "sites": [["Rb", "2i", 0.1417, 0.2958, 0.2873], ["Al", "2i", 0.2167, 0.8179, 0.2028], ["Si", "2i", 0.2323, 0.1976, 0.8262], ["Si", "2i", 0.3395, 0.6, 0.8445], ["Si", "2i", 0.35, 0.8351, 0.6036], ["O", "2i", 0.0177, 0.1509, 0.8514], ["O", "2i", 0.2192, 0.6628, 0.9826], ["O", "2i", 0.2385, 0.9898, 0.683], ["O", "2i", 0.2551, 0.7239, 0.3708], ["O", "2i", 0.2735, 0.3567, 0.7376], ["O", "2i", 0.2805, 0.6568, 0.6667], ["O", "2i", 0.406, 0.056, 0.3016], ["O", "2i", 0.4126, 0.2953, 0.0411]], "relaxed_in": "r²SCAN", "starting_structure": "a calculated one from the Materials Project"}, "values": {"r²SCAN_gap_without_the_coupling_eV": 5.66, "r²SCAN_gap_with_the_coupling_eV": 5.66, "valence_top_at": "zone-boundary point k = (0.5, 0, −0.5)", "conduction_bottom_at": "Γ", "valence_spin_splitting_meV": 0, "valence_spin_splitting_coefficient_α_eV_Å": 0, "conduction_spin_splitting_meV": 0, "conduction_spin_splitting_coefficient_α_eV_Å": 0}, "ground_state": {"method": "r²SCAN", "program": "dft", "energy_above_hull_meV_per_atom": 0, "magnetic_order": "none"}, "notes_on_the_results": {"notes": ["Without the coupling, neither edge is a threefold level that lies clear of the other bands, so no split-off energy is given."]}, "run_times": {"this_property": ["r²SCAN+SOC single point with band energies (26 atoms, 36 k-points, with a search for the band edges over many further k-points): 23 s on 16 vCPUs (Intel Xeon)."]}}